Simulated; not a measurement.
{"formula": "C22H16N2O8", "space_group": "P-1", "property": "Bader charges", "method": {"name": "r²SCAN+rVV10, with Bader's analysis of the density", "program": "our DFT code", "known_error": "In our tests on over 100 crystals, our DFT code's and VASP's mean charges of an element differed by 0.01 e in the median, and by about 0.3 e at most, in perchlorates, where our DFT code's match a calculation with all the electrons."}, "notes": ["Sites are numbered by element in the order of the structure's list, and are given only where an element's atoms differ by 0.05 e or more.", "A Bader charge is not an oxidation state: in a salt it's usually smaller, and in an alloy it also counts how the atoms share the space.", "Our own script averages the atoms' charges, and gives any maximum of the density on a bond between two like atoms of a non-metal or metalloid to those atoms.", "The remaining notes are on the crystal's structure and ground state.", "In a crystal of molecules, the gap in r²SCAN+rVV10 was typically 35 to 45% narrower than by G₀W₀ in our tests."], "structure": {"cell": {"a": 3.702, "b": 11.035, "c": 11.984, "alpha": 113.19, "beta": 97.03, "gamma": 88.91}, "sites": [["C", "2i", 0.011, 0.0271, 0.0614], ["C", "2i", 0.0812, 0.5673, 0.426], ["C", "2i", 0.0984, 0.9682, 0.7392], ["C", "2i", 0.1128, 0.5553, 0.6284], ["C", "2i", 0.116, 0.0385, 0.8663], ["C", "2i", 0.1858, 0.6169, 0.5517], ["C", "2i", 0.2047, 0.6513, 0.3629], ["C", "2i", 0.2306, 0.0257, 0.6688], ["C", "2i", 0.2596, 0.1685, 0.9167], ["C", "2i", 0.266, 0.6327, 0.7611], ["C", "2i", 0.384, 0.2214, 0.8415], ["H", "2i", 0.0134, 0.1318, 0.3032], ["H", "2i", 0.0153, 0.5109, 0.809], ["H", "2i", 0.1303, 0.1251, 0.1131], ["H", "2i", 0.2363, 0.9734, 0.5713], ["H", "2i", 0.2824, 0.2278, 0.014], ["H", "2i", 0.3426, 0.7087, 0.5922], ["H", "2i", 0.4818, 0.1897, 0.6641], ["H", "2i", 0.4976, 0.6802, 0.1266], ["O", "2i", 0.1777, 0.606, 0.2473], ["O", "2i", 0.181, 0.5982, 0.8469], ["O", "2i", 0.3425, 0.7639, 0.4289], ["O", "2i", 0.4678, 0.7289, 0.7856], ["N", "2i", 0.3695, 0.1496, 0.7207]], "relaxed_in": "r²SCAN+rVV10", "starting_structure": "a measured one from the Crystallography Open Database"}, "values": {"mean_charges_e": {"C": 0.4, "H": 0.26, "O": -1.25, "N": -1.38}, "charges_of_unlike_sites_e": {"C1": -0.02, "C2": -0.03, "C3": 0.01, "C4": -0.03, "C5": 0.0, "C6": -0.01, "C7": 1.73, "C8": 0.48, "C9": 0.01, "C10": 1.72, "C11": 0.49, "H1": 0.11, "H2": 0.66, "H3": 0.13, "H4": 0.14, "H5": 0.16, "H6": 0.12, "H7": 0.56, "H8": 0.16}, "mean_basin_volumes_Å3": {"C": 9.1, "H": 4.5, "O": 16.7, "N": 12.9}}, "ground_state": {"method": "r²SCAN+rVV10", "program": "our DFT code", "energy_above_hull_meV_per_atom": 208, "magnetic_order": "none"}, "notes_on_the_results": {"notes": ["The basins leave out 3% of the cell, where the density is under 0.001 electrons per bohr³.", "The remaining notes are on the crystal's structure and ground state.", "Its volume ends 6% smaller than in the measured structure from which it began. The calculation leaves out thermal and zero-point expansion."]}, "run_times": {"this_property": ["Our DFT code, r²SCAN+rVV10 single point with Bader charges (48 atoms, 90 k-points): 34 s on 16 vCPUs (AMD EPYC)."]}}